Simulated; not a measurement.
{"formula": "Na2Al(CO3)(PO4)", "space_group": "P2_1/m", "property": "refractive index and optical absorption", "method": {"name": "r²SCAN by independent particles, moved to HSE06's gap, without excitons, local fields, phonons or spin–orbit coupling", "program": "dft", "known_error": "In our tests on 54 crystals with direct gaps over 1.2 eV, it missed the refractive index measured below the gap by 3% on average, while Abbe numbers were about a quarter too high, and absorption near the edge was often only half the measured."}, "notes": ["The onsets share the error of HSE06's gap. In our tests on 19 crystals other than halides to which it gave over 6 eV, HSE06 missed the measured gap, mostly an edge of absorption, by 0.65 eV on average, and was usually too narrow.", "The remaining notes are on the crystal's structure and ground state.", "The gap in r²SCAN is typically 20 to 30% too narrow, by our tests."], "values": {"refractive_index_at_long_wavelengths": 1.52, "electronic_permittivity": 2.31, "refractive_index_at_589_nm": 1.53, "refractive_index_at_589_nm_by_polarisation": {"along b": 1.48, "at 15° from a": 1.54, "at 13° from c": 1.57}, "birefringence_at_long_wavelengths": 0.081, "birefringence_at_589_nm": 0.084, "abbe_number": 80, "onset_of_direct_absorption_at_1_per_μm_eV": 7.97, "onset_above_band_gap_eV": 0.85, "onset_of_direct_absorption_at_10_per_μm_eV": 8.77, "direct_absorption_at_589_nm_per_μm": 0, "efficiency_of_an_ideal_solar_cell_0.5_μm_thick_by_direct_absorption_percent": 0.0}, "structure": {"cell": {"a": 5.118, "b": 6.324, "c": 8.819, "beta": 91.93}, "sites": [["Na", "4f", 0.231, 0.0074, 0.2755], ["Al", "2e", 0.2161, 0.25, 0.8525], ["C", "2e", 0.2843, 0.25, 0.5881], ["P", "2e", 0.7232, 0.25, 0.0689], ["O", "2e", 0.0532, 0.25, 0.6444], ["O", "2e", 0.3307, 0.25, 0.4508], ["O", "2e", 0.4251, 0.25, 0.0283], ["O", "2e", 0.4679, 0.25, 0.6962], ["O", "2e", 0.8769, 0.25, 0.9216], ["O", "4f", 0.2067, 0.5528, 0.838]], "relaxed_in": "r²SCAN", "starting_structure": "a calculated one from the Materials Project"}, "ground_state": {"method": "r²SCAN", "program": "dft", "energy_above_hull_meV_per_atom": 8, "magnetic_order": "none"}, "notes_on_the_results": {"notes": ["Every transition is moved up by 1.22 eV, which makes the least direct gap 7.13 eV, as in HSE06. The band gap in HSE06 is 7.11 eV, and without phonons nothing is absorbed between the two.", "The transition across r²SCAN's least direct gap, at Γ, is forbidden or nearly so: its Kane energy 2|p|²/m is under 0.01 eV. The first transition at that point whose mean Kane energy is 1 eV or more lies 0.77 eV higher.", "Direct absorption that is under 1 per μm, but can still matter in a thick piece, begins at the least direct gap of 7.13 eV.", "Some polarisation reaches 1 per μm at 7.91 eV, and at 8.28 eV all of them do, a spread of 0.37 eV. The first polarisation lies at 13° from a and the last along b, 90° apart.", "Up to 14 eV, the mean ε₂, smoothed by 0.1 eV, has a peak of 2.9 at 9.3 eV."]}, "run_times": {"this_property": ["HSE06 single point with band energies (24 atoms, 24 k-points, bands at 4 k-points): 31 s on 16 vCPUs (Intel Xeon).", "r²SCAN single point with independent-particle optics (24 atoms, 72 k-points, 36-point k-mesh for the optics, 142 bands, k·p interpolation between the k-points): 97 s on 4 vCPUs (Intel Xeon).", "r²SCAN single point with independent-particle optics (24 atoms, 72 k-points, 1 k-point for the optics, 46 empty bands): 39 s on 4 vCPUs (Intel Xeon).", "Together these used 17 vCPU-minutes."]}}